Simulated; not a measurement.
{"formula": "Al2O3", "space_group": "R-3c", "property": "a dopant's or impurity's charge states, levels and formation energy", "of": {"defect": "interstitial Na"}, "series": ["Guests between the atoms in Al2O3 (R-3c)", "Na between the atoms in different crystals"], "results": {"r²SCAN": {"method": {"name": "r²SCAN supercell at one k-point, searched from several starting structures in PBEsol, corrected for its size, and set against HSE06's band edges, with the energies of the states that are stable or nearly so from a larger supercell of 190 atoms", "program": "VASP 6.6.1 for the supercells and the alignment of the band edges, and our DFT code for the host's permittivities, gap in HSE06 and competing phases, with our own scripts for the search, the relaxations and the size correction", "known_error": "As it's run here, against 10 measured levels of interstitials (all in Si or Ge), this method was 0.08 eV off on average, or 7% of the gap (18% at worst), where guessing mid-gap is 27% off. Any that it didn't find in the gap (2) count as at its edge. That passed our mark. The tests of the method as it's run here weren't blind: the calculation, and our rules for which values count, were refined after results on those cases had been seen, though nothing was fitted to them. Formation energies were checked only for 8 interstitial 3d metals in Si, and were 0.43 eV (16%) from measured ones on average, and mostly too low.", "formation_energies": "They are VASP's, all shifted by under 0.01 eV, which is our DFT code's difference from it on single points at a charge of +1, each with its own elements. That is because VASP's PAW files here are lighter."}, "values": {"host_band_gap_in_HSE06_eV": 8.11, "stable_charges": [1, 0], "further_charges_may_be_stable": true, "transition_levels": [{"charges": "+1/0", "above_valence_band_eV": null, "below_conduction_band_eV": null}], "formation_energy_with_fermi_level_at_valence_band_top_eV": {"+1": -0.47, "0": null}, "formation_energy_with_fermi_level_in_mid_gap_eV": 3.59, "growth_for_these_energies": {"favours_the_defect": "most", "chemical_potentials_from_elements_at_0_K_eV": {"Na": -0.23}, "in_equilibrium_with": ["elemental Al", "solid NaAlO₂ from the Materials Project"]}, "unpaired_electrons": {"+1": 0, "0": 1}}, "bader_charges": {"method": "Bader's partition of r²SCAN's density in our DFT code, on VASP's structures and spins, in units of e. They are usually much smaller than formal charges.", "by_the_cell's_charge": {"+1": {"guest": 0.8, "nearest_neighbours": [{"element": "Al", "count": 2, "mean_charge": 2.58, "in_the_perfect_crystal": 2.6}, {"element": "O", "count": 6, "mean_charge": -1.72, "in_the_perfect_crystal": -1.73}]}}}, "second_code": {"method": "Our DFT code repeated the stable states in r²SCAN as single points on VASP's structures and spins, with its own PAW files and its own energies of the elements. It then searched each for a lower electronic state, with the spin free and the atoms held. The structures, the band edges, any change in a larger supercell and any hydrogen-like estimate are taken from the first calculation, so those aren't checked. For a localised carrier only the closed shell at its structure was repeated, since its energy is taken from that.", "formation_energy_from_the_elements_in_mid_gap": {"VASP_eV": 3.35, "dft_eV": 3.36, "difference_as_percent": 0.0}, "search_by_charge": {"+1": "It found no state more than 0.05 eV lower."}}}, "HSE06": {"method": {"name": "HSE06 supercell at one k-point, with the atoms relaxed from where r²SCAN left them after a search in PBEsol, and corrected for its size, with r²SCAN's changes of energy in a larger supercell of 190 atoms", "program": "Our DFT code, after the semilocal runs in VASP 6.6.1, with our own scripts for the search, the relaxations and the size correction", "known_error": "As it's run here, against 9 measured levels of interstitials (all in Si or Ge), this method was 0.13 eV off on average, or 12% of the gap (28% at worst), where guessing mid-gap is 26% off. Any that it didn't find in the gap (2) count as at its edge. That missed our pass mark, since it lacked over a fifth of the levels. It gave no value for 1 more. The tests of the method as it's run here weren't blind: the calculation, and our rules for which values count, were refined after results on those cases had been seen, though nothing was fitted to them."}, "values": {"host_band_gap_eV": 8.12, "stable_charges": [1, 0], "further_charges_may_be_stable": true, "transition_levels": [{"charges": "+1/0", "above_valence_band_eV": null, "below_conduction_band_eV": null}]}}, "DD-RSH-CAM": {"method": {"name": "DD-RSH-CAM supercell at one k-point, with the atoms relaxed from where r²SCAN left them after a search in PBEsol, and corrected for its size, with r²SCAN's changes of energy in a larger supercell of 190 atoms", "program": "Our DFT code, after the semilocal runs in VASP 6.6.1, with our own scripts for the search, the relaxations and the size correction", "known_error": "As it's run here, against 9 measured levels of interstitials (all in Si or Ge), this method was 0.23 eV off on average, or 20% of the gap (54% at worst), and mostly too high, where guessing mid-gap is 26% off. Any that it didn't find in the gap (2) count as at its edge. That missed our pass mark, since it lacked over a fifth of the levels. It gave no value for 1 more. The tests of the method as it's run here weren't blind: the calculation, and our rules for which values count, were refined after results on those cases had been seen, though nothing was fitted to them."}, "values": {"host_band_gap_eV": 9.99, "stable_charges": [1, 0], "further_charges_may_be_stable": true, "transition_levels": [{"charges": "+1/0", "above_valence_band_eV": 9.84, "below_conduction_band_eV": 0.15}], "capture_of_a_carrier": {"charge_before": 0, "captures": "hole", "zero_phonon_line_eV": 9.84, "relaxation_energy_eV": 2.56, "mean_phonon_energy_meV": 67, "huang_rhys_factor": 38.5, "classical_barrier_to_nonradiative_capture_eV": 5.17, "emission_peak_if_radiative_eV": 7.28, "emission_width_at_300_K_eV": 1.05}}}}, "agreement": "The functionals r²SCAN, HSE06 and DD-RSH-CAM agree that this defect can turn positive (a donor level), and that it is stable at a charge of +1 and 0. A level counts here however deep it is, and needn't dope the crystal. Further charges may be stable in each. No level has a value in two of them. Levels that aren't settled in r²SCAN and HSE06 are left out of this comparison, and may differ more. These results aren't independent: the hybrids start from r²SCAN's structures and spins, or from each other's, and try no other charge, and r²SCAN takes HSE06's band edges.", "formation_energy_from_the_elements_in_mid_gap": {"about": "The guest comes from its element at 0 K, and any atom that it replaces returns to its own, so no compound limits their chemical potentials. The Fermi level is in the middle of HSE06's gap, and each method has its own lowest charge there. The elements have r²SCAN's structures and magnetic orders in each method, but for weak moments and moves worth under 0.05 eV, and any change that r²SCAN found in a larger supercell is added in each. Unless it's noted otherwise, the r²SCAN and rev-vdW-DF2 values are VASP's, shifted by our DFT code's difference from it on single points in r²SCAN. The HSE06 value comes from the same code and supercells as its levels, with no dispersion forces. The rev-vdW-DF2 value comes from single points in VASP on r²SCAN's structures and spins, at each charge within 0.5 eV of the lowest in r²SCAN. HSE06's and rev-vdW-DF2's formation energies haven't been checked against measurements.", "r²SCAN": {"program": "VASP, shifted towards our DFT code", "charge": 1, "energy_eV": 3.36}, "HSE06": {"program": "our DFT code", "charge": 1, "energy_eV": 3.58, "by_charge_with_fermi_level_at_valence_band_top_eV": {"+1": -0.48}}, "rev-vdW-DF2": {"program": "VASP, shifted towards our DFT code", "charge": 1, "energy_eV": 3.6}, "agreement": {"on_the_sign": "they agree", "spread_eV": 0.24, "spread_as_percent_of_the_mean_size": 7}}, "explaining_quantities": {"about": "These are for the first supercell, and the charges that came out stable, except those whose energy is only an estimate. Each functional relaxes from the last one's structure, and stops once it's predicted to gain under 8 meV more (16 in r²SCAN, after its first step), so distances may be a few hundredths of an Å off its own minimum, or still the last one's. One k-point can split bonds that should be equal, by as much as 6% for a soft centre in a narrow gap, and so a splitting of that size doesn't show a real distortion. A guest's move off its site may be false too. Orbitals are Kohn–Sham ones at the supercell's one k-point, which misses the band edges, and count from that functional's own valence-band top with no correction for the cell's charge, so they aren't transition levels. The nearest atoms needn't all be bonded.", "host_band_edges_on_r²SCAN's_structure_with_the_mean_potentials_aligned": {"r²SCAN": {"valence_band_top_eV": 0.0, "conduction_band_bottom_eV": 7.15}, "HSE06": {"valence_band_top_eV": -0.88, "conduction_band_bottom_eV": 7.23}}, "host_static_permittivity_in_r²SCAN_principal_values": [9.4, 9.4, 11.4], "r²SCAN": {"moments_and_shares": "within VASP's atomic spheres", "by_charge": {"+1": {"nearest_atoms_Å": {"O": [2.03, 2.03, 2.03, 2.03, 2.03, 2.03], "Al": [2.2, 2.2]}, "largest_move_of_a_host_atom_Å": 0.27, "the_cell's_moment_μB": 0, "highest_filled_orbital": {"eV": -0.16, "percent_on_the_guest": 0}, "lowest_empty_orbital": {"eV": 7.96, "percent_on_the_guest": 1}}, "0": {"is_settled": false, "nearest_atoms_Å": {"O": [2.08, 2.08, 2.08, 2.1, 2.1, 2.1], "Al": [2.23, 2.28]}, "largest_move_of_a_host_atom_Å": 0.43, "percent_of_the_trapped_carrier_on_the_guest": 6}}}, "HSE06": {"moments_and_shares": "Hirshfeld's and Voronoi's, in our DFT code", "by_charge": {"+1": {"nearest_atoms_Å": {"O": [2.03, 2.03, 2.03, 2.03, 2.03, 2.03], "Al": [2.22, 2.22]}, "largest_move_of_a_host_atom_Å": 0.29, "the_cell's_moment_μB": 0, "highest_filled_orbital": {"eV": -0.18, "percent_on_the_guest": 0}, "lowest_empty_orbital": {"eV": 8.95, "percent_on_the_guest": 1}}}}, "DD-RSH-CAM": {"moments_and_shares": "Hirshfeld's and Voronoi's, in our DFT code", "by_charge": {"+1": {"nearest_atoms_Å": {"O": [2.02, 2.02, 2.02, 2.02, 2.02, 2.02], "Al": [2.22, 2.22]}, "largest_move_of_a_host_atom_Å": 0.29, "the_cell's_moment_μB": 0, "highest_filled_orbital": {"eV": -0.19, "percent_on_the_guest": 0}, "lowest_empty_orbital": {"eV": 10.92, "percent_on_the_guest": 1}}, "0": {"nearest_atoms_Å": {"O": [2.08, 2.08, 2.08, 2.11, 2.11, 2.11], "Al": [2.26, 2.29]}, "largest_move_of_a_host_atom_Å": 0.47, "the_cell's_moment_μB": 1, "moment_on_the_guest_μB": 0.08, "highest_filled_orbital": {"eV": 7.49, "percent_on_the_guest": 9}, "lowest_empty_orbital": {"eV": 10.89, "percent_on_the_guest": 2}}}}}, "structure": {"host": {"relaxed_in": "r²SCAN", "relaxed_by": "our DFT code", "cell": {"a": 4.759, "c": 12.996}, "sites": [["Al", "12c", 0, 0, 0.1481], ["O", "18e", 0.3064, 0, 0.25]], "starting_structure": "a measured one from the Crystallography Open Database"}, "defect_in_r²SCAN": {"supercell_vectors_Å": [[-4.759, -8.244, 0.0], [-9.519, 0.0, 0.0], [-4.759, -2.748, -8.664]], "the_16_nearest_atoms_from_the_guest_by_charge_Å": {"+1": [["O", -0.76, 1.48, -1.16], ["O", -0.9, -1.4, -1.16], ["O", 0.9, 1.4, 1.16], ["O", 1.66, -0.08, -1.16], ["O", -1.66, 0.08, 1.16], ["O", 0.76, -1.48, 1.16], ["Al", 0.0, 0.0, 2.2], ["Al", 0.0, 0.0, -2.2], ["Al", -2.42, -1.39, 0.26], ["Al", 2.43, 1.39, -0.26], ["Al", -2.41, 1.41, -0.26], ["Al", 0.01, 2.79, 0.26], ["Al", 2.41, -1.41, 0.26], ["Al", -0.01, -2.79, -0.26], ["O", -3.09, -0.11, -1.07], ["O", -1.64, 2.62, 1.07]], "0, not settled": [["O", -0.75, 1.47, -1.27], ["O", -0.9, -1.38, -1.27], ["O", 1.65, -0.09, -1.27], ["O", 1.04, 1.57, 0.93], ["O", -1.89, 0.12, 0.93], ["O", 0.84, -1.69, 0.93], ["Al", 0.0, 0.0, 2.23], ["Al", 0.0, 0.0, -2.28], ["Al", 0.02, 2.81, 0.12], ["Al", -2.44, -1.39, 0.12], ["Al", 2.42, -1.42, 0.12], ["Al", 2.4, 1.42, -0.37], ["Al", -2.43, 1.37, -0.37], ["Al", 0.03, -2.79, -0.37], ["O", -1.63, 2.62, 0.95], ["O", -1.45, -2.73, 0.95]]}}}, "notes": {"on all the methods": ["Charges from +1 to −1 were calculated, in a supercell of 80 atoms whose images lie 9.5 Å apart. There, at one mean-value k-point, away from Γ, VASP relaxed ten defect structures with PBEsol, and then, with r²SCAN, the best at each charge that the defect held. A relaxation stops, often at its first step in the second functional, once it is predicted to gain under 4 meV more in the first or 8 meV in the second (16 after its first step), and that gain is counted. One that runs out of steps may have up to 50 meV left. The size correction (after Kumagai and Oba) uses a static permittivity of 9.4 to 11.4 by axis. Of the structures in PBEsol, 4 began from random places, at a charge of +1. Where PBEsol left other forms near the best there, the lowest few were relaxed in r²SCAN too. That stage found no clearly lower state that is counted.", "Only its likeliest places and some random ones were calculated, so a lower one may have been missed.", "A guest that takes a host atom's site, and leaves that atom between the others, can count as this defect too, but the search often misses such forms. The values aren't compared with those of the two as separate defects, which may cost less.", "Only the nearest neighbours are listed, so longer bonds may be left out.", "Every value leaves out spin–orbit coupling, which in r²SCAN hardly changes the host's gap.", "The host was relaxed with its symmetry kept. On a coarser k-mesh that both codes took, VASP's gap with the supercell's PAW files differs from our DFT code's in HSE06 by −0.025 eV (−0.3%), and in DD-RSH-CAM by −0.117 eV (−1.2%). The conduction-band bottom is set by our DFT code's gap, so depths below it from VASP's cells would change by as much against VASP's own.", "DD-RSH-CAM's share of exact exchange comes from the electronic permittivity in r²SCAN, and wasn't made self-consistent. Fitted to the screening in the random-phase approximation on r²SCAN's bands, its inverse range is 1.56 Å⁻¹.", "The search can still miss a lower structure. In 91 settled defects of a random sample, twelve further random starting structures at each charge that they held lowered the least energy at some Fermi level by over 0.1 eV in 11, in r²SCAN's first supercell. The median of those falls was 0.4 eV (17% of the gap), and the largest 1.9 eV. Counting unstable charges too, 27 of 424 states fell by over 0.1 eV. This record's values include no such further random structures.", "To scale any error here, 0.1 eV is 1.2% of this crystal's gap in HSE06. The tests and other runs of ours that the methods' notes cite mostly used earlier builds of the programs."], "on r²SCAN": ["Aligned by the mean electrostatic potential, HSE06's valence-band top lies 0.88 eV below r²SCAN's, and its conduction-band bottom 0.07 eV above r²SCAN's, whose gap is 7.15 eV with the supercell's settings. Unless it is said below, a deep level stays put while those edges move, so its depth changes by that edge's shift.", "With r²SCAN, VASP also relaxed the states that are stable or nearly so in a larger supercell, of 190 atoms whose images lie 12.7 Å apart, and corrected them likewise. That changed their energies by +0.02 eV at +1 and −0.11 eV at 0 with the electron trapped. The results include those changes, while the structures are the first cell's. Any other charge takes the change of the nearest one that was repeated without a trapped carrier. Counting from the valence-band top, the first cell alone gave (+1/0) at 7.91 eV. Not all of that is settled. A still larger cell might move (+1/0) by up to as much again, either way.", "It isn't known whether the defect can turn negative.", "At a charge of +1, it has 6 O at 2.03 Å and 2 Al at 2.20 Å. At a charge of 0 the defect has the localised electron. 42% of its orbital is on one Al, with 31% in all on three O and 6% on one Na nearby. The Al's 6 bonds to O, of 1.84 to 1.96 Å, change by between −0.02 and +0.33 Å.", "From its element at 0 K, whatever else that would form, it costs 0.23 eV less.", "The following capture's numbers are only for information, and aren't settled, since the energy of one of its two charges isn't. At a charge of 0 the defect can capture a hole from the valence-band top, which frees 7.79 eV. The atoms then move, by 2.3 amu^½ Å in mass-weighted distance, and give 2.33 eV to phonons, so the emission peaks at 5.46 eV. That relaxation includes its change of +0.05 eV from the first supercell to the larger one in r²SCAN, since that cell changed the two charges' energies unequally. Of the first supercell's 2.28 eV, 0.47 eV is the correction for the cell's size, mostly for the ions' polarisation beyond it. The motion and its forces are only those within the cell. By the forces that set off that motion, the phonons' mean energy is 68 meV, and so the Huang–Rhys factor is 34. That makes the band 0.94 eV wide at half its height in the cold, and 1.01 eV at 300 K. The two states' parabolas cross 3.2 eV up, which is the classical barrier to capture without light. Any error in HSE06's gap passes into these energies.", "At a charge of 0 the electron is loosely trapped. In our tests such ones came out up to 1.1 eV deeper than in HSE06, so that charge's energy and levels aren't settled.", "These numbers aren't settled, and are only for information. With the Fermi level at the valence-band top, the formation energy came out at 7.32 eV at a charge of 0. A localised carrier's energy is from an orbital of the distorted cell without it, and moves with its band edge from r²SCAN to HSE06. Counted from the valence-band top, the runs put the level (+1/0) at 7.79 eV.", "O₂ is taken as no richer than at 1000 K and 1 bar, and all else is at 0 K. With the Fermi level less than 0.47 eV above the valence-band top its energy is below zero, so it would form until it had pushed the Fermi level back.", "HSE06 often makes so wide a gap too narrow, by a few tenths of an eV or, in the widest, by over 2 eV, so levels may lie further from one edge or both than is given, and one just inside the true gap may be missed. The edges' error also passes into the formation energies of charged states, and of those with a shallow or localised carrier.", "The chemical potentials rest on energies at 0 K in r²SCAN, by our DFT code, of the elements, the host and any competing phases, each relaxed within its symmetry and searched for lower magnetic states in small cells. Those phases were picked from lists of known and predicted crystals by earlier calculations and learned potentials' estimates, so one may have been missed. Unmeasured cells that seem to be only the host with a little of the guest weren't counted."], "on HSE06": ["Our DFT code then relaxed the perfect cell and two of the defect's structures in HSE06, on the same lattice. The perfect cell's atoms hardly moved. The valence-band top and the gap of 8.12 eV are HSE06's by our DFT code for the crystal's own cell, whose atoms were relaxed likewise, but on a k-mesh and with its symmetry kept. That widened the gap by 0.01 eV.", "At each structure's end our DFT code searched for a lower electronic state, with the net spin free. The atoms were held in that search, so it can miss a state that is lower only once they have moved. For the states that count it found none more than 0.03 eV lower.", "With r²SCAN, VASP also relaxed the states that are stable or nearly so in a larger supercell, of 190 atoms whose images lie 12.7 Å apart, and corrected them likewise. That changed their energies by +0.02 eV at +1 and −0.11 eV at 0. HSE06 wasn't run in that cell, and its energies at those charges are given the same changes. A still larger cell might move a level by up to as much again, either way. Any other charge takes the change of the nearest one that was repeated without a trapped carrier. Where its own electron is spread and not trapped, that state takes the change of the one without it.", "As the Fermi level rises through the gap, the defect's charge goes from +1 to 0. (+1/0) isn't settled: at a charge of 0, the study in r²SCAN, with self-interaction taken out, traps its electron, and the hybrid binds it less than that study does, and by under 0.6 eV if at all, starting from a structure from that study. It isn't known whether the defect can turn negative.", "Counting from the valence-band top, the study from r²SCAN's energies, in HSE06's gap of 8.11 eV on r²SCAN's structure, has (+1/0) at 7.79 eV. That study's energy at a charge of 0 isn't plain r²SCAN's, whose self-interaction tends to spread a carrier. The trapped electron's energy is taken from its orbital, as calculated in the same structure without that carrier. Not all of that study's levels are settled.", "At a charge of +1, it has 6 O at 2.03 Å and 2 Al at 2.22 Å.", "The defect's own relaxation in HSE06 gained 0.01 eV at +1. With self-interaction taken out, the study in r²SCAN traps an electron 0.32 eV from the conduction-band bottom, at a charge of 0. Methods can differ by half an eV or more on such a carrier, even on one structure.", "These further numbers aren't settled. A state at a charge of 0 isn't counted, since a carrier is bound less than in r²SCAN with its self-interaction taken out. If it is counted, then by HSE06's own states, at +1 and 0, (+1/0) lies 0.44 eV inside the conduction band.", "No starting structure put a second electron into the first one's distortion, so a state with two may lie lower than any here, which would deepen its level or add one.", "HSE06 often makes so wide a gap too narrow, by a few tenths of an eV or, in the widest, by over 2 eV, so levels may lie further from one edge or both than is given, and one just inside the true gap may be missed."], "on DD-RSH-CAM": ["Our DFT code then relaxed the perfect cell and two of the defect's structures in DD-RSH-CAM, on the same lattice. The perfect cell's atoms hardly moved. The valence-band top and the gap of 9.99 eV are DD-RSH-CAM's by our DFT code for the crystal's own cell, whose atoms were relaxed likewise, but on a k-mesh and with its symmetry kept. That widened the gap by 0.01 eV. DD-RSH-CAM's share of exact exchange falls from 100% at short range to 32% at long range, which is the inverse of the crystal's electronic permittivity, and is half way between at 0.3 Å.", "At each structure's end our DFT code searched for a lower electronic state, with the net spin free. The atoms were held in that search, so it can miss a state that is lower only once they have moved. For the states that count it found none more than 0.03 eV lower.", "With r²SCAN, VASP also relaxed the states that are stable or nearly so in a larger supercell, of 190 atoms whose images lie 12.7 Å apart, and corrected them likewise. That changed their energies by +0.02 eV at +1 and −0.11 eV at 0. DD-RSH-CAM wasn't run in that cell, and its energies at those charges are given the same changes. A still larger cell might move a level by up to as much again, either way. Any other charge takes the change of the nearest one that was repeated without a trapped carrier. Where its own electron is spread and not trapped, that state takes the change of the one without it.", "As the Fermi level rises through the gap, the defect's charge goes from +1 to 0. (+1/0) lies 9.84 eV above the valence-band top and 0.15 eV below the conduction-band bottom. No negative state was found to be stable in the gap (but no starting structure put a second electron into the first one's distortion).", "Counting from the valence-band top, the study from r²SCAN's energies, in HSE06's gap of 8.1 eV, has (+1/0) at 7.79 eV. That puts (+1/0) 0.32 eV below HSE06's conduction-band bottom. That study's energy at a charge of 0 isn't plain r²SCAN's, whose self-interaction tends to spread a carrier. The trapped electron's energy is taken from its orbital, as calculated in the same structure without that carrier. Not all of that study's levels are settled.", "At a charge of +1, it has 6 O at 2.02 Å and 2 Al at 2.22 Å. At a charge of 0, with one unpaired electron and 40% of the atoms' spin on one Al, it has 6 O at 2.08 to 2.11 Å and 2 Al at 2.26 to 2.29 Å.", "The defect's own relaxation in DD-RSH-CAM gained 0.01 eV at +1 and 0.03 eV at 0. With self-interaction taken out, the study in r²SCAN traps an electron 0.32 eV from the conduction-band bottom, at a charge of 0. Methods can differ by half an eV or more on such a carrier, even on one structure.", "At a charge of 0 the defect can capture a hole from the valence-band top, which frees 9.84 eV. The atoms then move, by 2.6 amu^½ Å in mass-weighted distance, and give 2.56 eV to phonons, so the emission peaks at 7.28 eV. That relaxation includes its change of +0.05 eV from the first supercell to the larger one in r²SCAN, since that cell changed the two charges' energies unequally. Of the first supercell's 2.51 eV, 0.47 eV is the correction for the cell's size, mostly for the ions' polarisation beyond it. The motion and its forces are only those within the cell. By the forces that set off that motion, the phonons' mean energy is 67 meV, and so the Huang–Rhys factor is 38. That makes the band 0.97 eV wide at half its height in the cold, and 1.05 eV at 300 K. The two states' parabolas cross 5.2 eV up, which is the classical barrier to capture without light. Any error in DD-RSH-CAM's gap passes into these energies. Stiff modes rule the phonons' mean energy, so the Huang–Rhys factor is a lower bound. This hybrid's light, as it's calculated here, wasn't checked against measurement.", "In our tests on oxides of Zn, Cd or main-group metals, DD-RSH-CAM's gap was usually wider than the measured one, in nine of them by 0.7 eV on average. So this gap may be too wide, and levels may lie nearer one edge or both than is given."]}, "run_times": ["HSE06 single point, with a search for lower states, in our DFT code (80 atoms): 145 s on 8 vCPUs (AMD EPYC).", "HSE06 relaxation, with a search for lower states, in our DFT code (80 atoms): 60 s on 8 vCPUs (AMD EPYC).", "HSE06 band edges of the host in our DFT code (10 atoms): 10 s on 16 vCPUs (AMD EPYC).", "HSE06 relaxation of the host's own cell in our DFT code (10 atoms): 27 s on 8 vCPUs (Intel Xeon).", "HSE06 band edges of the host in our DFT code (10 atoms): 23 s on 8 vCPUs (AMD EPYC).", "HSE06 relaxation, with a search for lower states, in our DFT code, 2 runs (81 atoms): 15 to 20 s each on one H200.", "DD-RSH-CAM single point, with a search for lower states, in our DFT code (80 atoms): 190 s on 8 vCPUs (AMD EPYC).", "DD-RSH-CAM relaxation, with a search for lower states, in our DFT code (80 atoms): 142 s on 8 vCPUs (AMD EPYC).", "DD-RSH-CAM band edges of the host in our DFT code (10 atoms): 16 s on 16 vCPUs (AMD EPYC).", "DD-RSH-CAM relaxation of the host's own cell in our DFT code (10 atoms): 128 s on 8 vCPUs (Intel Xeon).", "DD-RSH-CAM band edges of the host in our DFT code (10 atoms): 110 s on 8 vCPUs (Intel Xeon).", "DD-RSH-CAM relaxation, with a search for lower states, in our DFT code, 2 runs (81 atoms): 29 to 36 s each on one H200.", "DD-RSH-CAM single point, with a search for lower states, in our DFT code (81 atoms): 16 s on one H200.", "HSE06 single point of a reference in our DFT code (1 atoms): 18 s on 8 vCPUs (AMD EPYC).", "r²SCAN single point, with a search for lower states, in our DFT code, 3 runs (80 to 81 atoms): 42 to 57 s each on 8 vCPUs (AMD EPYC, Intel Xeon).", "r²SCAN single point of a reference in our DFT code (1 atoms): 4 s on 8 vCPUs (AMD EPYC)."]}